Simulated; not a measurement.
{"formula": "Sr2AgF6", "space_group": "P-1", "property": "magnetic ordering temperature, exchange couplings and magnons", "method": {"name": "r²SCAN fit to collinear orders' energies, with a classical Monte Carlo", "program": "The DFT code and UppASD 6.0.2", "known_error": "Our tests had too few crystals with such spins to give its error."}, "notes": ["These values belong to the calculated collinear order, which may well not be the real one, and another order would have others.", "The couplings are from the energies of collinear orders, with the relaxed crystal held. 15 runs were made, in cells of up to 72 atoms. The k-meshes have 12 to 24 points.", "The model leaves out anisotropy, which can hold a collinear order against a small gain.", "The Curie–Weiss temperature is much rougher than an ordering temperature, and can have the wrong sign where couplings compete.", "A coupling's neighbours are the number of such pairs that an atom of its first site has, on average.", "With the same couplings, quantum spins S would have mean-field and Curie–Weiss temperatures (S + 1)/S times as large as these classical ones.", "The remaining notes are on the crystal's structure and ground state.", "r²SCAN can choose the wrong magnetic order, or give one to a crystal that really has none."], "caution": "Some of these results are doubtful; see the notes after them.", "structure": {"cell": {"a": 4.114, "b": 5.662, "c": 6.735, "alpha": 108.13, "beta": 106.88, "gamma": 95.03}, "sites": [["Ag", "1a", 0, 0, 0], ["Sr", "2i", 0.3312, 0.3316, 0.6682], ["F", "2i", 0.149, 0.4516, 0.3388], ["F", "2i", 0.1936, 0.9481, 0.3156], ["F", "2i", 0.4368, 0.245, 0.0194]], "relaxed_in": "r²SCAN", "starting_structure": "a calculated one from the Alexandria database"}, "values": {"curie_temperature_K": null, "mean_field_temperature_K": null, "curie_weiss_temperature_K": 2.5, "model_keeps_the_order": false, "magnon_bandwidth_meV": null, "mean_spins_with_what_they_induce_μB": {"Ag": 1.0}, "chief_couplings": [{"pair": "Ag–Ag", "distance_Å": 4.11, "neighbours": 2, "J_meV": 0.59}, {"pair": "Ag–Ag", "distance_Å": 5.66, "neighbours": 2, "J_meV": 0.01}, {"pair": "Ag–Ag", "distance_Å": 6.7, "neighbours": 2, "J_meV": -0.02}, {"pair": "Ag–Ag", "distance_Å": 6.74, "neighbours": 2, "J_meV": 0.01}, {"pair": "Ag–Ag", "distance_Å": 6.8, "neighbours": 2, "J_meV": -0.22}, {"pair": "Ag–Ag", "distance_Å": 7.1, "neighbours": 2, "J_meV": -0.04}]}, "ground_state": {"method": "r²SCAN", "program": "dft", "energy_above_hull_meV_per_atom": 47, "magnetic_order": "ferromagnetic", "kind_of_order_is_decided_in_this_method": false}, "notes_on_the_results": {"notes": ["They are fitted to E = −Σ J e·e over pairs of unit vectors, so a positive J favours parallel spins. There are 7 couplings, out to 7.3 Å, which take in those of longer bonds. Of the couplings, 1 is too small to tell from none, and taken as none. The fit misses the energies by 0.00 meV per spin, where those energies span 1.7 meV per spin. Divalent silver is like divalent copper, for which KCuF₃ came out over four times too warm, and it has hardly been tested here. One of the orders lies 0.52 meV per spin below the calculated order.", "All of one atom's couplings add up to: Ag +0.64 meV.", "Cooled in UppASD, the model ends in another collinear order, 0.52 meV per spin below this order. That gain is 61.7% of the cooled state's energy. In that state the Ag–Ag pairs at 6.80 Å that are parallel in this order have a mean cosine of −1.00, and the Ag–Ag pairs at 7.10 Å that are parallel in this order have a mean cosine of −1.00.", "In a classical Monte Carlo (UppASD) the cooled state orders at 3.5 K, against 6.5 K in mean field. Since that state isn't the collinear order that was calculated, neither of its temperatures is given as a value. In one direction its order has next to no stiffness, since its layers or chains are hardly coupled or since couplings cancel, and a lone layer or chain of such spins never quite orders. So the Monte Carlo's figure is only an estimate: the temperature at which the order spreads across the finite sample that was simulated, or across one of its layers. Whether and where the real crystal orders would depend on its anisotropy and on quantum fluctuations, which are left out.", "The remaining notes are on the crystal's structure and ground state.", "The crystal's relaxation began in space group Immm with 9 atoms in the primitive cell, and didn't keep that symmetry.", "Another structure of this formula, one built by analogy with a form of Sr₂CuF₆, in space group Cmce, lies 44 meV per atom below the crystal.", "The magnetic order is undecided, since the lowest states are too close to rank with confidence.", "The gap depends on the order: in r²SCAN and on the same k-points, another state, with opposed spins and no net moment, has a gap that is 0.11 eV wider.", "Without a U, the gap in r²SCAN of a compound with moments on an open d shell can be several times too narrow."]}, "run_times": {"this_property": ["r²SCAN single point, 15 runs (spin-polarised): from 15 s (36 atoms, 24 k-points) to 43 s (72 atoms, 12 k-points) on 16 vCPUs, summing to 7.3 min.", "UppASD, classical Heisenberg Monte Carlo temperature scan with the model's ground state (4 spins and 24 couplings per cell, supercells of some thousands of spins): 19 s on 16 vCPUs (Intel Xeon).", "Together these used 2.0 vCPU-hours."]}}